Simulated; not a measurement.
{"material": "amorphous SiO₂/largely crystalline HfO₂ with an oxide layer of 75% Pr and 25% Zr", "family": "dipole layers between amorphous silica and largely crystalline hafnia", "design": {"dopant": "Zr", "codopant": "Pr", "share": 75}, "added_cations_1e14_per_cm2": {"Pr": 5.44, "Zr": 1.81}, "method": "Learned potentials made this structure. NEP89 quenched the two films, and PET-MAD relaxed them, and then, with every mass set to 25 u, melted the middle of the stack at 5000 K, held it at 3200 K for 4.5 ps, cooled it to 1400 K in 9 ps and then to 100 K, and relaxed it. r²SCAN in our DFT code at 500 eV (PAW, Γ point, dipole correction) then relaxed it for up to 12 steps, towards 0.12 eV/Å. Atoms tagged 0 stayed where the potentials put them, and those tagged 2 moved as one body. The undoped stacks' and crystalline oxides' values were calculated beforehand in our DFT code, with the same PAW files. A threshold shift is the vacuum step of a blank, which is the same stack with a layer of HfO₂, less this stack's. The learned potential is poor for open 4f shells, so it melted La in place of Pr, and only the DFT relaxation tells the two apart. There Pr is trivalent, with its 4f electrons held in the core, so their levels are left out of the gap.", "check_against_measurements": "This method missed its check: for six elements, differences between mean shifts were 0.32 V off, where 0.25 was allowed and predicting no change gives 0.44. That supports a large change's direction, and not its size. The other quantities are unchecked. No measured shift was compared for Pr. No measured shift was compared for Zr.", "limits": "There is no silicon channel, gate metal or fixed charge, and the layer was put at the interface by hand. The potentials have no explicit long-range electrostatics. PET-MAD's energies favour large dipoles more than r²SCAN's do, so it probably exaggerates differences between layers. The slab's free faces can set its gap. The melt's height is fixed by an assumed volume for each oxide, which the added thickness mostly repeats.", "note": "This is one small glass. Its step scatters from glass to glass by 0.6 to 1.2 V, depending on the layer, so only the mean of many is a prediction. A state's shares are as our DFT code divides it among the atoms, and another division would give other shares.", "caution": "Some of these results are doubtful; see the notes after them.", "zero_of_the_shifts": "The blank only adds HfO₂ to HfO₂, which should shift nothing, yet its vacuum step lies 0.26 ± 0.05 V from that of the stack with no layer, for an unknown cause. So the zero of these shifts is unsure by about that much, and those from the blank were mostly more negative than the measured ones.", "threshold_shift_of_all_cells_V": {"mean": -0.411, "standard_error": 0.062, "cells": 128, "mean_from_the_stack_with_no_layer": -0.146}, "r2SCAN": {"vacuum_step_hafnia_less_silica_eV": -0.901, "slab_gap_eV": 4.429, "highest_filled_state_shares": {"O": 0.94, "Si": 0.01, "Hf": 0.03, "Pr": 0.01, "Zr": 0.0}, "lowest_empty_state_shares": {"O": 0.47, "Si": 0.05, "Hf": 0.02, "Pr": 0.06, "Zr": 0.4}, "threshold_shift_V": -0.801, "largest_force_left_eV_per_angstrom": 0.111, "dopants": {"Pr": {"effective_coordination_number": 5.51, "oxygen_bond_angstrom": 2.409, "share_of_its_oxygens_on_Si": 0.46, "share_of_its_oxygens_on_Hf": 0.61}, "Zr": {"effective_coordination_number": 4.83, "oxygen_bond_angstrom": 2.047, "share_of_its_oxygens_on_Si": 0.55, "share_of_its_oxygens_on_Hf": 0.55}}, "Si_O_Si_bridges": 40, "oxygens_on_one_Si": 16, "O_O_bonds": 0}, "structure_from_the_learned_potentials": {"cell_angstrom": [10.5, 10.5, 29.0], "elements": "O O O O O Si Si Si Si O Si Si O O O O O O O O Si Si O O Si Si O O O O Si O O Si Si O O Si O O Si Si Si Si O Si O O O O O O Si Si O O O Si O O O O O Si O O O O O Si O O Hf O Hf Hf Hf Hf O O O O O O O O O O O Hf O O O O O O O O O O O O O O Hf Hf Hf O O O O O Hf Hf Hf O O O O O Hf Hf Hf Hf Hf Hf O Hf O Hf Hf O O O O O Hf Hf O O Hf O O O O Pr O O Pr O O O O Pr O Zr O O O Pr O Zr Pr O Pr", "tags": "011010011110010011100101011000111100001111111011100001110000000000111001221111211121211221222121121212211212212121211212122122221122111121222112111111111111111111111", "positions_angstrom": [[1.5, 6.109, 8.404], [10.346, 1.834, 11.688], [9.812, 8.846, 12.232], [9.453, 1.032, 5.077], [9.751, 4.595, 14.267], [4.208, 8.184, 6.082], [9.647, 2.476, 5.872], [10.049, 3.247, 15.042], [0.548, 8.41, 11.236], [3.72, 9.666, 10.517], [8.193, 4.622, 9.254], [3.072, 6.487, 8.27], [7.533, 4.379, 7.773], [0.935, 2.414, 14.777], [8.498, 3.562, 5.458], [2.8, 2.696, 7.396], [2.36, 1.356, 9.793], [5.603, 0.939, 13.183], [4.808, 5.176, 15.152], [9.347, 2.106, 7.435], [7.524, 4.675, 6.186], [4.032, 0.977, 13.756], [7.769, 8.031, 7.515], [3.773, 10.338, 14.86], [6.704, 9.218, 7.545], [0.036, 6.662, 8.703], [0.024, 7.845, 9.825], [3.265, 4.152, 5.311], [8.193, 6.123, 5.802], [9.105, 8.671, 5.275], [2.56, 0.259, 10.98], [7.272, 9.525, 12.423], [9.078, 0.711, 9.612], [8.344, 8.393, 12.824], [9.963, 10.041, 5.588], [0.976, 9.902, 5.069], [5.645, 8.907, 6.36], [2.952, 1.328, 8.26], [5.913, 0.511, 10.645], [4.021, 2.431, 14.426], [6.864, 6.081, 11.613], [3.586, 5.594, 14.183], [9.04, 1.89, 10.791], [6.672, 0.462, 12.046], [9.584, 5.445, 9.125], [2.338, 2.895, 5.839], [9.653, 6.978, 16.428], [3.561, 6.635, 9.784], [7.166, 5.536, 10.105], [3.351, 7.867, 7.435], [0.69, 3.065, 5.707], [9.98, 10.101, 7.21], [4.397, 5.188, 5.95], [4.996, 10.211, 9.617], [5.85, 9.057, 8.927], [5.643, 7.147, 11.636], [5.934, 4.643, 5.746], [2.359, 10.478, 5.684], [3.961, 5.355, 7.518], [3.424, 9.337, 5.262], [2.252, 0.192, 7.316], [2.692, 1.472, 5.089], [4.458, 0.77, 8.524], [8.807, 7.499, 6.408], [10.143, 7.243, 7.272], [4.354, 6.725, 5.335], [1.222, 9.895, 11.143], [8.867, 2.103, 14.705], [8.553, 3.25, 10.039], [9.003, 0.622, 7.992], [7.481, 0.161, 7.562], [8.159, 6.956, 12.141], [3.937, 5.021, 23.503], [5.087, 3.27, 23.927], [7.928, 8.663, 19.792], [5.574, 3.2, 18.496], [0.516, 6.847, 17.98], [0.202, 10.328, 18.618], [10.336, 3.28, 23.931], [1.514, 10.344, 20.276], [1.588, 8.761, 18.215], [1.511, 3.345, 20.239], [2.644, 3.278, 23.878], [6.862, 1.497, 18.332], [5.407, 5.022, 22.114], [9.21, 3.268, 20.134], [6.792, 4.852, 18.266], [5.406, 8.523, 22.111], [10.333, 10.279, 23.926], [8.095, 1.479, 19.918], [7.891, 10.278, 23.877], [7.933, 8.527, 21.92], [5.408, 1.525, 22.108], [9.686, 5.407, 18.832], [2.642, 10.275, 23.874], [7.317, 10.454, 16.061], [4.228, 8.422, 16.837], [2.686, 1.53, 21.919], [4.064, 3.232, 19.987], [2.684, 8.529, 21.914], [9.874, 10.287, 16.65], [5.084, 10.274, 23.924], [5.081, 6.772, 23.926], [1.129, 9.143, 14.505], [2.76, 8.536, 15.441], [1.272, 10.28, 22.401], [2.931, 1.503, 19.681], [7.935, 5.026, 21.922], [10.332, 6.776, 23.927], [1.492, 6.767, 20.119], [7.89, 6.78, 23.877], [9.587, 8.383, 18.545], [6.525, 3.274, 22.402], [0.102, 3.412, 18.699], [1.275, 3.28, 22.403], [3.935, 10.19, 19.443], [7.151, 6.815, 20.252], [7.936, 1.529, 21.92], [6.759, 10.235, 20.276], [7.894, 3.277, 23.878], [2.916, 4.998, 19.663], [3.934, 8.523, 23.5], [9.185, 8.527, 23.505], [8.012, 4.974, 19.826], [6.521, 6.774, 22.402], [9.188, 5.026, 23.506], [2.64, 6.779, 23.87], [3.94, 1.524, 23.502], [9.428, 1.594, 18.348], [8.216, 1.634, 16.632], [6.523, 10.275, 22.401], [0.156, 8.529, 22.115], [4.128, 4.59, 17.886], [6.72, 3.234, 20.273], [1.736, 7.042, 16.315], [3.479, 7.276, 14.028], [9.188, 1.529, 23.506], [2.844, 8.502, 19.78], [0.158, 1.532, 22.115], [2.686, 5.024, 21.917], [1.27, 6.778, 22.398], [9.279, 10.291, 20.066], [1.456, 1.637, 18.26], [0.156, 5.028, 22.113], [9.922, 3.372, 16.674], [0.149, 0.548, 13.607], [8.556, 8.323, 14.412], [1.56, 4.864, 18.099], [5.35, 6.484, 17.387], [7.835, 1.561, 11.917], [3.97, 6.837, 19.392], [3.749, 5.24, 12.592], [4.114, 1.848, 17.815], [2.724, 3.269, 16.255], [1.572, 7.401, 11.94], [3.671, 6.967, 11.677], [7.047, 8.468, 17.882], [6.689, 4.847, 12.594], [2.964, 0.83, 12.464], [0.277, 6.597, 14.398], [6.67, 2.921, 16.355], [8.609, 8.761, 16.488], [6.321, 3.398, 14.159], [2.194, 4.993, 14.707], [5.314, 10.345, 17.394]]}, "structure_after_r2SCAN": {"cell_angstrom": [10.5, 10.5, 29.0], "elements": "O O O O O Si Si Si Si O Si Si O O O O O O O O Si Si O O Si Si O O O O Si O O Si Si O O Si O O Si Si Si Si O Si O O O O O O Si Si O O O Si O O O O O Si O O O O O Si O O Hf O Hf Hf Hf Hf O O O O O O O O O O O Hf O O O O O O O O O O O O O O Hf Hf Hf O O O O O Hf Hf Hf O O O O O Hf Hf Hf Hf Hf Hf O Hf O Hf Hf O O O O O Hf Hf O O Hf O O O O Pr O O Pr O O O O Pr O Zr O O O Pr O Zr Pr O Pr", "tags": "011010011110010011100101011000111100001111111011100001110000000000111001221111211121211221222121121212211212212121211212122122221122111121222112111111111111111111111", "positions_angstrom": [[1.5, 6.109, 8.404], [10.442, 1.907, 11.57], [9.773, 9.032, 12.101], [9.453, 1.032, 5.077], [9.821, 4.729, 14.062], [4.208, 8.184, 6.082], [9.647, 2.476, 5.872], [10.056, 3.398, 14.872], [0.54, 8.482, 11.201], [3.804, 9.733, 10.576], [8.182, 4.651, 9.249], [3.072, 6.487, 8.27], [7.533, 4.379, 7.773], [0.931, 2.526, 14.662], [8.498, 3.562, 5.458], [2.8, 2.696, 7.396], [2.384, 1.388, 9.788], [5.616, 1.111, 13.086], [4.895, 5.351, 15.07], [9.347, 2.106, 7.435], [7.524, 4.675, 6.186], [4.057, 1.106, 13.703], [7.769, 8.031, 7.515], [3.888, 10.478, 14.841], [6.704, 9.218, 7.545], [0.041, 6.674, 8.707], [0.041, 7.888, 9.791], [3.265, 4.152, 5.311], [8.193, 6.123, 5.802], [9.105, 8.671, 5.275], [2.599, 0.308, 10.982], [7.168, 9.574, 12.374], [9.086, 0.727, 9.602], [8.332, 8.502, 12.688], [9.963, 10.041, 5.588], [0.976, 9.902, 5.069], [5.645, 8.907, 6.36], [2.952, 1.328, 8.26], [5.997, 0.634, 10.562], [4.0, 2.572, 14.337], [6.878, 6.185, 11.528], [3.636, 5.734, 14.138], [9.095, 1.933, 10.749], [6.701, 0.558, 11.992], [9.576, 5.471, 9.135], [2.338, 2.895, 5.839], [9.671, 7.118, 16.264], [3.554, 6.675, 9.778], [7.124, 5.582, 10.033], [3.351, 7.867, 7.435], [0.69, 3.065, 5.707], [9.98, 10.101, 7.21], [4.397, 5.188, 5.95], [5.049, 10.26, 9.624], [5.866, 9.075, 8.938], [5.641, 7.239, 11.568], [5.934, 4.643, 5.746], [2.359, 10.478, 5.684], [3.961, 5.355, 7.518], [3.424, 9.337, 5.262], [2.252, 0.192, 7.316], [2.692, 1.472, 5.089], [4.458, 0.77, 8.524], [8.807, 7.499, 6.408], [10.143, 7.243, 7.272], [4.354, 6.725, 5.335], [1.284, 9.921, 11.095], [8.86, 2.266, 14.538], [8.527, 3.277, 10.03], [9.003, 0.622, 7.992], [7.481, 0.161, 7.562], [8.184, 7.105, 11.933], [3.956, 5.186, 23.288], [5.106, 3.435, 23.713], [7.921, 8.826, 19.588], [5.597, 3.35, 18.271], [0.518, 6.995, 17.814], [0.208, 10.49, 18.412], [10.355, 3.444, 23.717], [1.53, 10.513, 20.055], [1.596, 8.94, 17.995], [1.512, 3.503, 20.037], [2.663, 3.442, 23.664], [6.86, 1.612, 18.142], [5.426, 5.186, 21.899], [9.201, 3.429, 19.934], [6.824, 4.994, 18.04], [5.425, 8.688, 21.897], [10.352, 10.444, 23.712], [8.1, 1.632, 19.712], [7.91, 10.442, 23.663], [7.952, 8.692, 21.705], [5.426, 1.689, 21.894], [9.693, 5.576, 18.664], [2.661, 10.439, 23.66], [7.335, 10.587, 15.85], [4.171, 8.575, 16.808], [2.705, 1.694, 21.705], [4.07, 3.367, 19.792], [2.703, 8.693, 21.7], [9.883, 10.436, 16.432], [5.103, 10.438, 23.71], [5.1, 6.936, 23.712], [1.204, 9.308, 14.34], [2.758, 8.69, 15.365], [1.291, 10.444, 22.187], [2.952, 1.654, 19.473], [7.954, 5.19, 21.708], [10.351, 6.941, 23.713], [1.501, 6.95, 19.896], [7.909, 6.945, 23.663], [9.588, 8.553, 18.349], [6.544, 3.438, 22.187], [0.093, 3.585, 18.517], [1.294, 3.445, 22.189], [3.963, 10.359, 19.24], [7.139, 6.973, 20.034], [7.955, 1.694, 21.706], [6.775, 10.389, 20.077], [7.913, 3.442, 23.664], [2.931, 5.14, 19.466], [3.953, 8.687, 23.286], [9.204, 8.691, 23.291], [8.007, 5.133, 19.617], [6.54, 6.938, 22.188], [9.207, 5.191, 23.292], [2.659, 6.943, 23.656], [3.959, 1.688, 23.288], [9.443, 1.749, 18.154], [8.225, 1.763, 16.451], [6.542, 10.44, 22.187], [0.175, 8.693, 21.901], [4.127, 4.745, 17.725], [6.717, 3.396, 20.053], [1.736, 7.177, 16.157], [3.518, 7.412, 13.967], [9.207, 1.693, 23.292], [2.877, 8.673, 19.551], [0.177, 1.697, 21.901], [2.704, 5.188, 21.703], [1.289, 6.942, 22.184], [9.291, 10.449, 19.862], [1.479, 1.821, 18.033], [0.175, 5.192, 21.899], [9.914, 3.552, 16.498], [0.101, 0.672, 13.534], [8.578, 8.398, 14.264], [1.56, 5.007, 17.901], [5.355, 6.657, 17.289], [7.949, 1.558, 11.92], [3.996, 6.976, 19.253], [3.805, 5.351, 12.552], [4.126, 2.0, 17.598], [2.656, 3.366, 16.169], [1.499, 7.443, 11.963], [3.681, 7.078, 11.656], [7.034, 8.608, 17.679], [6.792, 4.999, 12.559], [2.97, 0.903, 12.456], [0.347, 6.712, 14.256], [6.669, 3.038, 16.205], [8.62, 8.886, 16.317], [6.226, 3.509, 14.04], [2.244, 5.137, 14.649], [5.314, 10.513, 17.136]]}, "notes_on_the_results": {"known_limit": "Where our DFT code holds a lanthanide's 4f shell in the core, it uses pslibrary's PAW files with an added f projector. That projector was set by agreement with VASP, so a repeat in VASP isn't wholly independent. "}, "run_times": ["melt and quench of 2 cells with the learned potential PET-MAD, 64 runs (165 atoms): 2,134 to 5,197 s each on 4 vCPUs (AMD EPYC, Intel Xeon).", "r²SCAN relaxation in our DFT code, 128 runs (165 atoms): 143 to 984 s each on 16 vCPUs (AMD EPYC, Intel Xeon).", "HSE06 single point in our DFT code, 4 runs (165 atoms): 661 to 1,002 s each on 16 vCPUs (AMD EPYC, Intel Xeon)."]}